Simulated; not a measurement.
{"what": "Modifying a surface, as before an etch: O replaced by 2 F, on fluorinated rutile GeO₂(110), with 5.6 terminal F and 5.6 bridging F per nm²", "coverage": "4 exchanges in the cell, which is 3.7 per nm², or 2/3 for each (1×1) cell of the unreconstructed face", "series": "The coverage changes, through 1, 2, 3, 4 and 6 in the cell.", "method": "Plane-wave PAW DFT in our DFT code, with a smooth cutoff centred on 570 eV, a Γ-centred 2×2 mesh, a dipole correction, and Gaussian smearing of 0.02 eV, extrapolated to zero. Slabs and gases were relaxed in r²SCAN+rVV10. RPBE, rev-vdW-DF2 and HSE06 are single points on the r²SCAN+rVV10 structures and lattice, and of those only rev-vdW-DF2 has dispersion. The cell keeps the untreated lattice, so a modified layer can be strained. Energies have no zero-point, thermal or spin–orbit terms, and none is a barrier. Each slab's energy had a search for lower electronic states, spin-polarised ones included (a lighter one in HSE06). Each gas is the lowest of a few shapes, in each functional's own lowest spin, which needn't be the measured ground state.", "starting_surface": "F₂₄Ge₄₈O₈₄, over 107.1 Å². The slab was cut from the bulk crystal, with 4 trilayers, of which the lowest 2 are held. Some of the top layer's O were each exchanged for two F, at places that were sought with the learned potential PET-MAD and ranked in r²SCAN+rVV10. Its back has the same ending, which is held too. Binding on this face changes with the number of layers. On the bare slab, split water is bound about 0.1 eV (7%) more weakly than with five or six.", "search": "Basin hopping with short anneals, on the learned potentials PET-MAD-XS and PET-MAD-S (1.6), which have no spin, tried 8,046 structures, with the added atoms on the surface, in its bonds and beneath it. From the lowest, 400 more were tried on another learned potential. The lowest structures at a lower coverage (repeated at other sites) and at a neighbouring coverage (after a further search) were also tried here, first on a learned potential. The structure shown was missed by this coverage's own search, and found by a further search from a neighbouring coverage's lowest. The surface's own atoms could move, but none was added or lost beyond the exchange, which fixes only the net composition. A structure didn't count if a molecule had come off, if two like added atoms had bonded, if one lay among the held atoms, or if it stood over 6 Å above the starting top. DFT calculated 21 of them and relaxed 10, with PET-MAD-S choosing the optimiser's steps. The lowest in this cell needn't be the real surface's form, nor one that it can reach.", "known_errors": "This surface's values haven't been checked against measurements. On elemental metals, r²SCAN+rVV10 overbound 14 measured adatoms by a mean 12% of their bonds (0.41 eV), and RPBE erred by 5%. Against nine measured enthalpies of reactions among main-group gases, the bare electronic energies were off by a mean 2% (0.16 eV) in r²SCAN+rVV10, 8% in RPBE, 5% in rev-vdW-DF2 and 2% in HSE06. Against four of tungsten's fluorides, which also lack spin–orbit coupling, r²SCAN+rVV10 overbound by a mean 7% (0.9 eV). Removal energies haven't been checked against measurements, and aren't etch rates. They can jump by several eV between coverages, with how well the hole heals. Of about 1,600 whose remaining atoms another calculation also reached, a fifth were over 10% lower with the rest in its lowest known form. RPBE's removal energies can be far below the others'. In one test each on Si, TiN and HfO₂, relaxing the slabs in RPBE at its own volume raised them by 1, 5 and 19% (up to 0.65 eV), which closed under a fifth of that difference. A second search, twice as hard and from another seed, ended over 0.05 eV a cell above or below the first in 3 of 78 plain overlayers, and in 33 of 76 rebuilt layers. Those 33 differed by a median 3% of the mean reaction energy (0.04 eV), and four by over 10%. On the same structures and one k-point, VASP differed from our DFT code by a mean 0.7% in both 173 reaction energies (0.01 eV) and 100 removal energies (0.03 eV). Lower structures can still have been missed. A rebuilt layer's shift of levels depends on the structure that its search ended in, which all the methods share. In 76 such layers a second search moved it by a mean 22% (0.24 eV) in r²SCAN+rVV10, and by up to 2 eV, with a change of sign. It moved 78 plain overlayers' shifts by a mean 4%, and seven of those by 0.05 to 0.5 eV.", "lowest_structure_in_r²SCAN+rVV10": "Back bonds broken in the cell, besides those of the atoms that were exchanged: 8 (4 of them to the starting surface's bridging OH, NHₓ or F). Added atoms that lie beneath a neighbour: 1. Atoms other than H, N, O, S and halogens that lie over 1.2 Å from the starting places that they best match: 2 Ge (up to 5.2 Å; 2 lifted by over 1.5 Å, and at most 3.0). New bonds among the surface's own atoms: 3 Ge–O and 1 Ge–F.", "reaction_energies_eV (negative is downhill)": [{"reaction": "O(surface) + 2 HF(g) → 2 F(surface) + H₂O(g)", "mean_from_the_starting_surface": {"RPBE": -0.3, "HSE06": -0.25}, "methods_on_its_sign": "they agree", "mean_from_3_to_4_in_the_cell": {"RPBE": 0.21, "rev-vdW-DF2": 0.33, "HSE06": 0.3}}, {"reaction": "O(surface) + F₂(g) → 2 F(surface) + 1/2 O₂(g)", "mean_from_the_starting_surface": {"r²SCAN+rVV10": -3.49, "RPBE": -3.33, "rev-vdW-DF2": -3.23, "HSE06": -3.45}, "methods_on_its_sign": "they agree"}], "taking_off_an_atom": {"about": "The energy to take one atom of the surface into the gas, alone or with ligands from within 5 Å. PET-MAD-S ranked up to 12 unlike atoms that have enough within that reach, mostly with only their own and the nearest others, and DFT relaxed what the easiest of those left behind. That had no further search, so each value is an upper bound on its reaction's energy in this cell. A lone atom was taken from a modified site. Bonds and moves are net changes, since a like atom can drop into the hole. Only these products were tried.", "from_this_surface": [{"leaves_as": "GeF₄(g)", "its_unpaired_electrons_in_r²SCAN+rVV10": 0, "energy_eV": {"RPBE": 0.33, "rev-vdW-DF2": 1.35, "HSE06": 1.07}, "methods_on_the_sign": "they agree", "bonds_cut": {"Ge–O": 1, "Ge–F": 1}, "its_ligands": "It had 3 of its 4 ligands, and took 1 from other atoms.", "atoms_tried": 6, "largest_move_of_the_rest_Å": 0.23}]}, "the_modified_layer": {"about": "All in r²SCAN+rVV10, as means over each group. For the surface's own atoms, two numbers are the values before and after the modification. Bonds are judged by distance. A back bond joins two of the starting surface's atoms, other than H and terminal groups, and counts as broken once it's 25% longer or another atom has gone into it. ICOHP (more negative for a stronger covalent bond, and not a bond energy) and the bond order ICOBI come from our DFT code's own, still provisional projection, and compare only between bonds of the same elements. Bader's charges are left out where their basins are in doubt. Löwdin's depend on the projection, and show only trends. The starting surface already has atoms like the added ones, so which count as added, here and in the structure, goes only by matching their places, and differs from the net change. That also counts any contact that has only slipped across our limit for a bond, with hardly a move.", "added_atoms": [{"atoms": "4 F, bonded to 1 Ge", "height_over_those_Å": 1.15, "Bader_charge_e": -0.68, "Löwdin_charge_e": -0.45, "F–Ge": {"length_Å": 1.699, "range_Å": [1.68, 1.74], "ICOHP_eV": -8.0, "ICOBI": 0.71}}, {"atoms": "3 F, bonded to 2 Ge", "height_over_those_Å": -0.09, "Bader_charge_e": -0.72, "Löwdin_charge_e": -0.4, "F–Ge": {"length_Å": 1.903, "ICOHP_eV": -4.61, "ICOBI": 0.38}}, {"atoms": "1 F, bonded to 2 Ge, with at least one of those over 0.6 Å above it", "height_over_those_Å": 0.34, "Bader_charge_e": -0.75, "Löwdin_charge_e": -0.42, "F–Ge": {"length_Å": 1.91, "range_Å": [1.85, 1.97], "ICOHP_eV": -4.63, "ICOBI": 0.37}}], "net_change_in_the_count_of_F_atoms, by_their_bonds_to_atoms_other_than_H": {"F with 1": 5, "F with 2": 3}, "lowest_and_highest_added_atom_over_the_starting_top_Å": [-3.19, 1.93], "mean_distance_to_the_nearest_like_added_atom_Å": {"F": 2.87}, "the_surface's_atoms": [{"atoms": "7 Ge, bonded to 1 F of the added atoms", "rise_Å": -0.01, "Bader_charge_e": [2.63, 2.66], "change_of_Löwdin_charge_e": 0.04, "back_bonds_an_atom": {"before": 5.4, "kept": 4.4, "broken": 0.1, "lost_in_the_exchange": 0.9}, "kept_back_bonds": {"to": "F, O", "length_Å": [1.9, 1.881], "ICOHP_eV": [-5.54, -5.78], "ICOBI": [0.504, 0.526]}}, {"atoms": "1 lifted Ge, bonded to 1 F of the added atoms", "rise_Å": 1.88, "Bader_charge_e": [2.65, 2.72], "change_of_Löwdin_charge_e": 0.19, "back_bonds_an_atom": {"before": 6.0, "kept": 1.0, "broken": 1.0, "lost_in_the_exchange": 4.0, "new": {"O": 1.0, "F": 1.0}}, "kept_back_bonds": {"to": "F", "length_Å": [1.916, 1.697], "ICOHP_eV": [-4.51, -8.09], "ICOBI": [0.376, 0.703]}}, {"atoms": "1 Ge, bonded to 2 F of the added atoms", "rise_Å": -0.07, "Bader_charge_e": [2.64, 2.7], "change_of_Löwdin_charge_e": 0.09, "back_bonds_an_atom": {"before": 5.0, "kept": 3.0, "broken": 1.0, "lost_in_the_exchange": 1.0}, "kept_back_bonds": {"to": "O", "length_Å": [1.927, 1.874], "ICOHP_eV": [-5.21, -5.85], "ICOBI": [0.48, 0.528]}}, {"atoms": "1 lifted Ge, bonded to 2 F of the added atoms", "rise_Å": 3.03, "Bader_charge_e": [2.65, 2.69], "change_of_Löwdin_charge_e": 0.26, "back_bonds_an_atom": {"before": 6.0, "kept": 2.0, "broken": 3.0, "lost_in_the_exchange": 1.0}, "kept_back_bonds": {"to": "F, O", "length_Å": [1.889, 1.733], "ICOHP_eV": [-5.45, -7.72], "ICOBI": [0.483, 0.717]}}], "broken_back_bonds_in_the_cell": 8}, "levels_eV": {"about": "The edges are the highest filled and lowest empty levels on the mesh, from the vacuum over the top face. The whole slab's are often states of its untreated back, so the upper half's take only levels with a third or more of their weight above about the starting slab's middle, and can jump by 1 eV or more as a level crosses that share. They are a thin slab's, which may be surface states, and aren't the bulk's ionisation energy or electron affinity.", "edges": {"r²SCAN+rVV10": {"before": {"whole_slab": [-9.72, -6.94], "upper_half": [-9.72, -6.94]}, "after": {"whole_slab": [-9.17, -6.46], "upper_half": [-9.17, -6.46]}}, "HSE06": {"before": {"whole_slab": [-10.74, -6.68], "upper_half": [-10.74, -6.68]}, "after": {"whole_slab": [-10.17, -6.2], "upper_half": [-10.17, -6.2]}}}, "rise_of_the_vacuum_level_over_the_held_atoms'_potential": {"RPBE": -0.46}}, "other_structures": {"others_that_r²SCAN+rVV10_relaxed_to_within_0.01_to_0.2_eV_a_cell": 1, "some_with_other_sites_or_bonds (which needn't be the next lowest)": [{"r²SCAN+rVV10_energy_above_this_one_eV_a_cell": 0.14, "added_atoms": "4 F bonded to 1 Ge; 4 F bonded to 2 Ge, with at least one of those over 0.6 Å above it. Broken bonds of the surface's own: 9. New ones: 1."}]}, "structure": {"about": "Relaxed in r²SCAN+rVV10, in Cartesian Å, and without its 78 deepest atoms.", "cell": [[10.619, 0.0, 0.0], [3.333, 10.083, 0.0], [0.0, 0.0, 32.0]], "added": ["F 3.14 0.92 16.93", "F 6.32 3.01 16.61", "F 11.18 1.73 16.46", "F 4.68 5.82 13.12", "F 7.00 7.48 13.12", "F 9.25 4.32 13.12", "F 9.33 6.79 11.92", "F 6.98 5.07 11.80"], "others": ["F 2.70 3.57 16.48", "Ge 2.18 2.02 16.10", "F 8.51 2.75 14.98", "F 11.05 4.19 14.96", "F 6.39 1.13 14.96", "F 7.44 9.26 14.95", "Ge 6.55 3.14 14.95", "F 2.86 5.97 14.94", "F 5.19 7.55 14.91", "F 6.78 4.81 14.74", "F 4.67 3.16 14.52", "F 9.52 6.91 14.51", "F 11.70 8.45 14.37", "O 2.35 1.73 14.34", "F 3.35 10.08 14.33", "Ge 11.18 4.20 13.24", "Ge 7.47 9.32 13.24", "O 8.37 0.67 13.24", "O 10.64 2.36 13.23", "Ge 2.78 5.93 13.23", "Ge 10.42 7.55 13.21", "O 2.42 4.09 13.21", "Ge 5.11 7.65 13.21", "O 9.37 9.12 13.20", "O 6.93 2.66 13.18", "Ge 8.80 2.49 13.14", "O 11.53 6.04 13.13", "O 5.58 9.45 13.12", "Ge 6.47 0.82 13.12", "O 3.25 7.77 13.12", "O 4.61 1.02 13.10", "Ge 1.19 0.89 13.09", "Ge 12.78 9.25 13.05", "Ge 3.58 2.61 13.00", "O 11.57 8.41 11.97", "O 10.61 0.06 11.93", "O 2.31 1.74 11.92", "O 4.64 3.39 11.87", "O 11.13 4.18 11.33", "O 5.17 7.55 11.32", "O 7.49 9.23 11.31", "O 2.83 5.89 11.31", "O 8.79 2.52 11.29", "O 6.50 0.83 11.26", "Ge 1.67 5.04 10.10", "Ge 6.33 8.40 10.10", "Ge 4.00 6.70 10.10", "Ge 9.96 3.38 10.09", "O 2.87 8.27 10.08", "Ge 4.65 3.37 10.08", "Ge 5.29 0.01 10.08", "O 11.16 6.58 10.07", "Ge 6.97 5.04 10.06", "O 5.20 9.95 10.06", "O 8.74 0.14 10.05", "Ge 7.62 1.71 10.05", "O 8.87 4.92 10.05", "O 9.75 8.54 10.04", "O 11.07 1.83 10.03", "O 7.45 6.88 10.03", "O 4.19 1.52 10.02", "Ge 11.62 8.40 10.01", "O 6.53 3.21 10.00", "O 2.75 3.50 9.99", "Ge 10.62 0.01 9.99", "Ge 2.32 1.69 9.99", "O 5.10 5.20 9.99", "Ge 9.29 6.72 9.95", "O 5.15 7.58 8.89", "O 11.12 4.22 8.89", "O 2.81 5.91 8.89", "O 8.81 2.52 8.88", "O 7.47 9.24 8.88", "O 6.47 0.82 8.87"]}, "run_times": ["r²SCAN+rVV10 relaxation of the starting surface in our DFT code, with other functionals' single points (156 atoms): 746 s on 16 vCPUs (AMD EPYC).", "r²SCAN+rVV10 relaxations of a gas in our DFT code, with other functionals' single points, 5 runs (2 to 5 atoms): 71 to 1,851 s each on 8 vCPUs (AMD EPYC).", "relaxations with the treatment undone, on the learned potential PET-MAD-S (1.6): 140 s on 16 vCPUs (AMD EPYC 9755).", "HSE06 single points in our DFT code, from r²SCAN+rVV10's states, 2 runs (156 to 160 atoms): 59 to 88 s each on one H100.", "basin hopping on the learned potentials PET-MAD-XS and PET-MAD-S (1.6), 4 runs (160 atoms): 3,560 to 6,332 s each on 16 vCPUs (AMD EPYC, Intel Xeon).", "random changes to structures, with no calculation, 2 runs: 9 to 20 s each on 4 vCPUs (AMD EPYC, Intel Xeon).", "relaxations with a learned potential, and not DFT, 4 runs (160 atoms): 4 to 30 s each on one shared H100.", "r²SCAN+rVV10 relaxations of a coverage's candidates in our DFT code, with other functionals' single points, 2 runs (160 atoms): 1,738 to 4,012 s each on 16 vCPUs (Intel Xeon, Intel Xeon Platinum 8375C).", "r²SCAN+rVV10 relaxations of the surfaces that products leave behind, in our DFT code, with other functionals' single points (155 atoms): 1,555 s on 16 vCPUs (Intel Xeon Platinum 8375C)."]}